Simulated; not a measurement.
{"title": "SiH₄(g) + NH₂* → NH(SiH₃)* + H₂(g), at a surface In atom on InN(10-10)", "sort": "exchange with a surface group", "process": "epitaxy on InN from the vapour, or its doping, pretreatment or contamination", "equation": "SiH₄(g) + NH₂* → NH(SiH₃)* + H₂(g)", "surface": "InN(10-10): the unreconstructed m-plane. It is clean but for the reacting site. The site is two bonded surface atoms (In and N), of which the first bears NH₂ and the second H. The step takes place at the first of those two atoms. In the equation, * marks a group on the surface.", "molecules": ["silane"], "series": [{"series": "exchange with a surface group, as the crystal changes (reaction: SiH₄(g) + NH₂* → NH(SiH₃)* + H₂(g); face: (10-10); cover of the other sites: none; other atom's group: H)", "what_changes": "the crystal", "here": "InN, at a surface In atom"}, {"series": "exchange with a surface group, as the reaction changes (crystal: InN; face: (10-10); cover of the other sites: none; other atom's group: H; at a surface In atom)", "what_changes": "the reaction", "here": "SiH₄(g) + NH₂* → NH(SiH₃)* + H₂(g)"}], "method": {"slab": "The slab has 6 atomic layers, and was built at the bulk's r²SCAN+rVV10 lattice constants. Its lowest two layers are held, as is the underside's ending of H. The top's reconstruction and cover were chosen, and weren't tested against others. For this record DFT relaxed all but the 48 held atoms of the slab's 116 (In₄₈N₄₉H₁₉), in a periodic cell of 14.15 by 11.41 Å at 90° (1.61 nm²) that is 25 Å high.", "dft": "Plane-wave PAW DFT in our DFT code, with a cutoff of 510 eV (around which the plane waves fade out), a 2×2 mesh of k-points shifted from Γ by 0.5 and 0.5 of a step, Gaussian smearing of 0.02 eV and a dipole correction. Each gas is one molecule in a box, at the same cutoff. Structures were converged on r²SCAN+rVV10's own forces, to 0.03 eV/Å unless a doubt says otherwise, by our optimiser, in which a learned potential only chooses the next point. Each energy is then a single point with a search for lower electronic states, magnetic ones included. The values in HSE06-D3(BJ), rev-vdW-DF2 and RPBE are such single points on r²SCAN+rVV10's structures, and not those methods' own minima or saddles. RPBE has no dispersion term, so can put a state that dispersion binds, as it does a large adsorbed molecule, far too high.", "search": "Paths were searched with the potential PET-MAD (PET-MAD-S 1.6, learned from r²SCAN without spin), with D3(BJ) added. From 4 choices of reacting atoms it relaxed 240 poses with the bonds half made, tried to climb from 48 of them to saddles, and drove the bonds from 78 other starts, and found 0 paths. The choices were of these sorts: the two bonds swap partners; the molecule's Si atom gives one of its own H atoms to the leaving group, and takes the surface's. A path, or another reaction altogether, may exist.", "zero_point_terms": "They are harmonic, from the vibrations of 10 atoms at and around the reacting bonds, with all the others held. Each is for r²SCAN+rVV10's own states, and needn't suit a method whose value is between others."}, "known_errors": ["This sort of step hasn't been checked against measurements. Where 17 of our saddles' energies from the gas were set against experiments, mostly for small molecules on silicon and metals, r²SCAN+rVV10 was off by 0.38 eV on average (70% of their mean size), and too low in 16. On the same structures the error was 0.30 eV (55%) in rev-vdW-DF2, 0.28 eV (51%) in RPBE.", "In 94 random steps of this kind, a second search with two to four times the tries found a path more than 0.1 eV lower, or one with no barrier, in 6, where barriers averaged 1.0 eV. Six slower ones hadn't ended, and neither search can find a mechanism that wasn't among its routes.", "On our structures, mostly of non-metals, VASP's single points repeated 133 of r²SCAN+rVV10's barriers to 0.008 eV on average (1% of their mean size), and 159 reaction energies to 0.012 eV (1%). A finer k-mesh moved such values by under 0.01 eV on average (under 1%), and by 0.17 eV at most.", "Energies are electronic ones, extrapolated to no smearing, with no zero-point, thermal or entropy terms and no spin–orbit coupling. They hold for this slab and coverage, and the slab's size wasn't varied for this case."], "doubts": ["Some of these results are doubtful; see the notes after them."], "reacting_bonds": {"where_the_product's_search_began": "the molecule's Si atom gives one of its own H atoms to the leaving group, and takes the surface's", "bonds_to_form": ["Si117–N114", "Si117–H116", "H119–H118"], "bonds_to_break": ["Si117–H118", "Si117–H119", "N114–H116"]}, "outcome": "No path for this step was found, so the barrier is unknown. One search ended thus: “The search with the potential found no path.” The product is the lowest that a separate search with the potential found, relaxed by DFT.", "values": [{"quantity": "barrier", "definition": "No path was found.", "eV": null}, {"quantity": "reaction energy", "definition": "The energy of the products apart less that of the reactants apart. It's negative where the step releases energy.", "eV": {"r²SCAN+rVV10": -0.47, "HSE06-D3(BJ)": -0.57, "rev-vdW-DF2": -0.36, "RPBE": -0.01}, "agreement": "The slab's 3 methods with dispersion agree on the sign, and span 0.21 eV, or 45% of r²SCAN+rVV10's value.", "zero_point_term_to_add_eV": {"r²SCAN+rVV10": -0.18}}], "states": {"about": "All of these are r²SCAN+rVV10's, unless a key names another method. An atom's number is its place in the cell, and a bonded neighbour is any atom within about 1.3 times the sum of the covalent radii, which at a saddle can be a mere contact. Stiff vibrations are the harmonic ones above 1300 cm⁻¹, of the atoms around the reacting bonds alone. A slab's gap and edges are those of the whole thin slab at its k-points, surface states and underside included, so they aren't the material's own. Those points omit Γ, so they can overstate even the slab's gap, and serve only to compare states. Where a molecule has no bound empty level, its LUMO is a state of its box. The dipole is the whole cell's, and is positive where its positive end is on top.", "in_order": [{"state": "the surface before the step", "is": "a minimum", "lengths_Å": {"N114–H116": 1.02}, "stiff_vibrations_per_cm": [1544, 3437, 3535], "bonded_neighbours_Å": {"N114": "H116 1.02, H115 1.02, In2 2.24, In1 2.32", "H116": "N114 1.02"}, "bader_charges_e": {"N114": -1.24, "H116": 0.36}, "gap_eV": {"r²SCAN+rVV10": 1.12, "HSE06-D3(BJ)": 1.75}, "band_edges_from_the_vacuum_eV": {"r²SCAN+rVV10": {"highest_filled": -4.95, "lowest_empty": -3.83}, "HSE06-D3(BJ)": {"highest_filled": -5.3, "lowest_empty": -3.55}}, "dipole_e_Å": 0.87}, {"state": "the arriving gas", "is": "a molecule of SiH₄", "lengths_Å": {"H119–H118": 2.42, "Si117–H118": 1.48, "Si117–H119": 1.48}, "stiff_vibrations_per_cm": [2237, 2242, 2243, 2244], "bonded_neighbours_Å": {"Si117": "H120 1.48, H119 1.48, H118 1.48, H121 1.48", "H118": "Si117 1.48", "H119": "Si117 1.48"}, "bader_charges_e": {"Si117": 2.77, "H118": -0.69, "H119": -0.69}, "homo_lumo_gap_eV": {"r²SCAN+rVV10": 8.81, "HSE06-D3(BJ)": 9.0}}, {"state": "the surface after the step", "is": "a minimum", "lengths_Å": {"Si117–N114": 1.68, "Si117–H116": 1.48, "N114–H116": 2.68}, "stiff_vibrations_per_cm": [1736, 2220, 2230, 3414], "bonded_neighbours_Å": {"N114": "H115 1.02, Si117 1.68, In2 2.11", "H116": "Si117 1.48", "Si117": "H116 1.48, H120 1.48, H121 1.58, N114 1.68"}, "bader_charges_e": {"N114": -1.77, "H116": -0.68, "Si117": 2.88}, "gap_eV": {"r²SCAN+rVV10": 1.21, "HSE06-D3(BJ)": 1.85}, "band_edges_from_the_vacuum_eV": {"r²SCAN+rVV10": {"highest_filled": -5.34, "lowest_empty": -4.13}, "HSE06-D3(BJ)": {"highest_filled": -5.71, "lowest_empty": -3.86}}, "dipole_e_Å": 0.57, "other_bonds_since_the_reactants": "In1–H121 formed, and In1–N114 parted"}, {"state": "the leaving gas", "is": "a molecule of H₂", "lengths_Å": {"H119–H118": 0.74}, "stiff_vibrations_per_cm": [4430], "bonded_neighbours_Å": {"H118": "H119 0.74", "H119": "H118 0.74"}, "bader_charges_e": {"H118": 0.0, "H119": 0.0}, "homo_lumo_gap_eV": {"r²SCAN+rVV10": 10.91, "HSE06-D3(BJ)": 11.49}}]}, "structures": {"about": "Positions in Å of the reacting groups and the atoms that hold them, with the vacuum along +z. The slab is periodic in its plane, so two bonded atoms may be printed a cell apart. The minima and saddles are r²SCAN+rVV10's.", "the surface before the step": "In1 1.93 2.91 14.81; In2 5.15 2.77 14.79; N114 3.58 2.49 16.37; H115 3.57 1.53 16.72; H116 3.59 3.09 17.19", "the surface after the step": "In1 1.79 2.94 14.68; In2 5.29 2.78 14.83; N114 4.91 1.93 16.72; H115 5.09 0.93 16.60; H116 3.07 1.40 18.60; Si117 3.47 2.31 17.50; H120 3.42 3.73 17.90; H121 2.19 2.22 16.57"}, "notes_on_the_results": {"doubts": ["As relaxed, the surface differs from the surface as it was built and described: it has gained 1 In–N bond."]}, "run_times": ["relaxations with the learned potential PET-MAD and D3(BJ) (116 atoms): 141 s on 8 vCPUs (AMD EPYC).", "search for the step's paths with the learned potential PET-MAD and D3(BJ), 2 runs (121 atoms): 9,151 to 12,056 s each on 16 vCPUs (AMD EPYC, Intel Xeon).", "search for the lowest product with the learned potential PET-MAD and D3(BJ) (121 atoms): 387 s on 16 vCPUs (AMD EPYC).", "r²SCAN+rVV10 relaxation in our DFT code, with the learned potential PET-MAD choosing the steps, 2 runs (116 to 119 atoms): 89 to 133 s each on 16 vCPUs (AMD EPYC, Intel Xeon).", "r²SCAN+rVV10 single point in our DFT code, with a search for lower electronic states, 2 runs (116 to 119 atoms): 141 to 301 s each on 16 vCPUs (AMD EPYC).", "r²SCAN+rVV10 relaxation of a molecule in our DFT code, with the learned potential PET-MAD choosing the steps, 2 runs (2 to 5 atoms): 19 to 35 s each on 8 vCPUs (AMD EPYC, Intel Xeon).", "r²SCAN+rVV10 single point of a molecule in our DFT code, with a search for lower electronic states, 2 runs (2 to 5 atoms): 20 to 23 s each on 8 vCPUs (AMD EPYC, AMD EPYC 9755).", "rev-vdW-DF2 single point of a molecule in our DFT code, with a search for lower electronic states, 2 runs (2 to 5 atoms): 10 s each on 8 vCPUs (AMD EPYC, AMD EPYC 9755).", "RPBE single point of a molecule in our DFT code, with a search for lower electronic states, 2 runs (2 to 5 atoms): 6 s each on 8 vCPUs (AMD EPYC, AMD EPYC 9755).", "HSE06-D3(BJ) single point of a molecule in our DFT code, with a search for lower electronic states, 2 runs (2 to 5 atoms): 12 to 15 s each on 8 vCPUs (AMD EPYC, AMD EPYC 9755).", "rev-vdW-DF2 single point in our DFT code, with a search for lower electronic states, 2 runs (116 to 119 atoms): 137 to 188 s each on 16 vCPUs (AMD EPYC, Intel Xeon 6975P-C).", "RPBE single point in our DFT code, with a search for lower electronic states, 2 runs (116 to 119 atoms): 121 to 165 s each on 16 vCPUs (AMD EPYC, Intel Xeon).", "HSE06-D3(BJ) single point in our DFT code, with a search for lower electronic states, 2 runs (116 to 119 atoms): 26 s each on one H100.", "r²SCAN+rVV10 force constants by finite differences in our DFT code, 2 runs (116 to 119 atoms): 573 to 1,658 s each on 16 vCPUs (AMD EPYC, Intel Xeon).", "r²SCAN+rVV10 force constants by finite differences in our DFT code, 2 runs (2 to 5 atoms): 27 to 48 s each on 8 vCPUs (AMD EPYC, AMD EPYC 9755)."]}